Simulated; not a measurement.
{"formula": "EuPtIn4", "space_group": "Cmcm", "property": "orbital make-up of the electronic states", "method": {"name": "r²SCAN, with Löwdin's projections of the states", "program": "our DFT code", "known_error": "In our tests on 61 crystals, our DFT code and VASP agreed within 0.05 eV on a centre and 1 point on a share nine times in ten, but another choice of orbitals often changes a share by 10 to 60% of itself, and typically moves a centre by 0.1 eV, or by 0.3 for an early metal's d and 0.7 for a metal's p."}, "notes": ["Our DFT code projects the states on free atoms' orbitals, made orthogonal by Löwdin's method, and our own script averages over energy, so counts and shares are approximate.", "A shell's centre is the mean energy of the middle 80% of its filled states, over all its element's atoms, and its marks are the means around their 10% and 90% points. Its count includes its share of the bonds, so a formally empty shell has one too.", "Energies are from the Fermi level, and states are counted down to −12 eV, or −17 for Eu 5d, In 5s and In 5p. A shell may have gaps between its marks, so its centre is a mean and needn't be a level. Weight in a distant band can pull a mark far out, and the centre too.", "Densities of states are of both spins, and are converged to about 5%, except beside narrow peaks and in dips. Those at the Fermi level are averaged over about 0.1 eV, so beside a steep edge they take in its tail.", "The rest of the states lies in shells that aren't named, such as most elements' outer s, or in no orbital, as between the atoms. Most metals' empty p shells aren't projected on, so their neighbours' counts and shares take in part of that weight.", "The d shell of Eu is wide enough to take in part of the neighbours' states, so its weight in the filled states and at the Fermi level can be too high.", "These states are calculated without spin–orbit coupling, which would split Eu 4f, In 5p and Pt 5d.", "The remaining notes are on the crystal's structure and ground state.", "r²SCAN puts Eu's filled 4f levels too high, which narrows the gap of a compound of divalent Eu or closes it, and its volume can be 5% too small.", "r²SCAN can choose the wrong magnetic order in a metal."], "structure": {"cell": {"a": 4.554, "b": 17, "c": 7.415}, "sites": [["Eu", "4c", 0, 0.3752, 0.25], ["Pt", "4c", 0, 0.7236, 0.25], ["In", "4a", 0, 0, 0], ["In", "4c", 0, 0.5661, 0.25], ["In", "8f", 0, 0.1835, 0.0475]], "relaxed_in": "r²SCAN", "starting_structure": "a calculated one from the Open Quantum Materials Database"}, "values": {"filled_shells": {"Eu 5d": {"electrons_per_atom": 1.8, "centre_eV": -2.79, "lower_mark_eV": -7.0, "upper_mark_eV": -0.4}, "Eu 4f": {"electrons_per_atom": 6.8, "centre_eV": -0.42, "lower_mark_eV": -0.6, "upper_mark_eV": -0.3}, "Pt 5d": {"electrons_per_atom": 9.0, "centre_eV": -3.54, "lower_mark_eV": -4.9, "upper_mark_eV": -2.1}, "In 5s": {"electrons_per_atom": 1.1, "centre_eV": -5.62, "lower_mark_eV": -8.6, "upper_mark_eV": -1.8}, "In 5p": {"electrons_per_atom": 1.9, "centre_eV": -3.16, "lower_mark_eV": -7.3, "upper_mark_eV": -0.6}}, "states_at_the_fermi_level_per_eV_per_atom": 0.39, "mean_states_per_eV_per_atom_in_ranges_from_the_fermi_level": {"−1.5 to 0 eV": 1.2, "−0.3 to 0 eV": 0.57, "0 to 0.3 eV": 0.34, "0 to 1.5 eV": 0.34}, "shares_at_the_fermi_level_percent": {"In 5p": 42, "Eu 4f": 21, "Eu 5d": 15, "In 5s": 10, "Pt 5d": 7, "the rest": 4}, "states_at_the_fermi_level_per_eV_per_atom_of_its_element": {"Eu 5d": 0.34, "Eu 4f": 0.5, "Pt 5d": 0.17, "In 5s": 0.059, "In 5p": 0.25}}, "ground_state": {"method": "r²SCAN", "program": "our DFT code", "energy_above_hull_meV_per_atom": 0, "magnetic_order": "antiferromagnetic"}, "notes_on_the_results": {"notes": ["Within 1.5 eV of the Fermi level the density of states, per eV and atom and averaged over about 0.1 eV, is highest (4.81) at −0.40 eV. It stays above half of that from −0.53 to −0.33 eV. Within 1.5 eV of the Fermi level it is lowest (0.27) at +0.50 eV.", "The remaining notes are on the crystal's structure and ground state.", "Spin–orbit coupling takes the ground state's density of states at the Fermi level from 0.39 to 0.47 per eV per atom."]}, "run_times": {"this_property": ["Our DFT code, r²SCAN single point with density of states (24 atoms, 5×5×5 k-mesh, 648-point k-mesh for the density of states, spin-polarised): 6.6 min on 16 vCPUs (AMD EPYC)."]}}